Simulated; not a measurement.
{"formula": "TmSCl", "space_group": "Pmmn", "property": "orbital make-up of the electronic states", "method": {"name": "r²SCAN+rVV10, with Löwdin's projections of the states", "program": "our DFT code", "known_error": "In our tests on 61 crystals, our DFT code and VASP agreed within 0.05 eV on a centre and 1 point on a share nine times in ten, but another choice of orbitals often changes a share by 10 to 60% of itself, and typically moves a centre by 0.1 eV, or by 0.3 for an early metal's d and 0.7 for a metal's p."}, "notes": ["Our DFT code projects the states on free atoms' orbitals, made orthogonal by Löwdin's method, and our own script averages over energy, so counts and shares are approximate.", "A shell's centre is the mean energy of the middle 80% of its filled states, over all its element's atoms, and its marks are the means around their 10% and 90% points. Its count includes its share of the bonds, so a formally empty shell has one too.", "Energies are from the valence-band top, and states are counted down to −17 eV. A shell may have gaps between its marks, so its centre is a mean and needn't be a level. Weight in a distant band can pull a mark far out, and the centre too.", "The shares of the highest filled and the lowest empty state are means over any states that are degenerate with them. Those within 0.3 eV can differ, since a flatter band nearby can outweigh that state.", "The rest of the states lies in shells that aren't named, such as most elements' outer s, or in no orbital, as between the atoms. Most metals' empty p shells aren't projected on, so their neighbours' counts and shares take in part of that weight.", "The d shell of Tm is wide enough to take in part of the neighbours' states, so its weight in the filled states can be too high.", "The remaining notes are on the crystal's structure and ground state.", "Tm is calculated as trivalent, with its 4f electrons held in the core, so their moment and levels are left out. Its PAW file is pslibrary's, regenerated with an added f projector that was set by agreement with VASP.", "Tm's empty 4f level may really lie below the conduction band, and narrow the gap.", "The gap in r²SCAN+rVV10 is usually too narrow, unless a real 4f level lies inside it."], "structure": {"origin_choice": 2, "cell": {"a": 3.897, "b": 5.274, "c": 7.421}, "sites": [["Tm", "2a", 0.25, 0.25, 0.1515], ["S", "2b", 0.25, 0.75, 0.0999], ["Cl", "2b", 0.25, 0.75, 0.6144]], "relaxed_in": "r²SCAN+rVV10", "starting_structure": "a calculated one from the Open Quantum Materials Database"}, "values": {"filled_shells": {"Tm 5d": {"electrons_per_atom": 1.7, "centre_eV": null, "lower_mark_eV": null, "upper_mark_eV": -1.0}, "S 3p": {"electrons_per_atom": 4.7, "centre_eV": -1.5, "lower_mark_eV": -3.1, "upper_mark_eV": -0.5}, "Cl 3p": {"electrons_per_atom": 5.4, "centre_eV": -2.55, "lower_mark_eV": -3.5, "upper_mark_eV": -1.3}}, "shares_within_0.3_eV_of_the_valence_band_top_percent": {"S 3p": 85, "Cl 3p": 7, "Tm 5d": 6, "the rest": 2}, "shares_within_0.3_eV_of_the_conduction_band_bottom_percent": {"Tm 5d": 78, "S 3p": 8, "Cl 3p": 5, "the rest": 9}, "shares_of_the_highest_filled_state_percent": {"S 3p": 94, "Cl 3p": 4, "the rest": 2}, "shares_of_the_lowest_empty_state_percent": {"Tm 5d": 75, "S 3p": 7, "Cl 3p": 3, "the rest": 16}}, "ground_state": {"method": "r²SCAN+rVV10", "program": "our DFT code", "energy_above_hull_meV_per_atom": 0, "magnetic_order_without_4f_moments": "none"}, "notes_on_the_results": {"notes": ["Part of Tm 5d lies far down, among the s bands, which pull its lower mark down to −12.2 eV, and can pull its centre too, which comes out at −3.53 eV, so neither is given as a value."]}, "run_times": {"this_property": ["Our DFT code, r²SCAN+rVV10 single point with density of states (6 atoms, 140 k-points, 1,232-point k-mesh for the density of states): 11 s on 16 vCPUs (Intel Xeon)."]}}